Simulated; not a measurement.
{"formula": "AuTeI3", "space_group": "P1", "property": "relaxed structure and formation energy", "method": {"name": "r²SCAN+rVV10", "program": "our DFT code", "known_error": "On layered crystals in our tests, it missed measured formation enthalpies by 0.08 eV per atom and volumes by 1.9% on average. Its competing phases and elements may have used any of our builds. Put on one zero, their energies agreed within 0.13 meV per atom in nine of ten, but about one magnetic run in fifty ended in another state."}, "notes": ["The values with spin–orbit coupling rest on a further run, with no atom moved. All the others leave it out. In our tests on six compounds, our DFT code and VASP differed by 0.01 eV per atom on average in the coupling's effect on the formation energy.", "The hull is built from a list of measured and predicted phases of these elements, in the same method. Most of those were relaxed by a learned potential and then loosely by DFT, which in a few left the potential's cell as it was.", "In our tests the cohesive energies of 22 transition metals missed by 0.4 eV per atom on average, and a compound carries its elements' errors in proportion.", "A label such as Au1 counts that element's sites, in the structure's order.", "The formation energy is relative to fcc Au, trigonal Te and solid I₂.", "Our list of phases has no other structure of this formula, so none was compared.", "With spin–orbit coupling a gap in r²SCAN+rVV10 is usually too narrow, so it needn't be nearer the real one than the gap without."], "caution": "Some of these results are doubtful; see the notes after them.", "structure": {"cell": {"a": 4.4, "b": 8.712, "c": 11.188, "alpha": 95.88, "beta": 110.97, "gamma": 101.75}, "sites": [["Au", "1a", 0, 0, 0], ["Au", "1a", 0.4829, 0.8649, 0.3277], ["Te", "1a", -0.0477, 0.2907, 0.6757], ["Te", "1a", 0.2739, 0.4058, 0.5032], ["I", "1a", -0.1777, 0.5792, 0.352], ["I", "1a", 0.2221, 0.7604, 0.0767], ["I", "1a", 0.1247, 0.1527, 0.299], ["I", "1a", 0.3197, 0.6325, 0.7565], ["I", "1a", 0.7521, 0.2322, 0.9226], ["I", "1a", 0.7589, 0.9435, 0.5834]], "relaxed_in": "r²SCAN+rVV10", "before_relaxation": {"source": "a calculated one from the Alexandria database", "space_group": "P1", "cell": {"a": 4.734, "b": 9.849, "c": 10.623, "alpha": 97.96, "beta": 98.15, "gamma": 99.83}, "sites": [["Au", "1a", 0, 0, 0], ["Au", "1a", 0.0289, 0.8821, 0.324], ["Te", "1a", 0.0551, 0.261, 0.6625], ["Te", "1a", 0.4322, 0.3978, 0.5038], ["I", "1a", 0.145, 0.6068, 0.4109], ["I", "1a", 0.1844, 0.7992, 0.1021], ["I", "1a", 0.3186, 0.2145, 0.2692], ["I", "1a", 0.3757, 0.5341, 0.7956], ["I", "1a", 0.7418, 0.1771, 0.8943], ["I", "1a", 0.7866, 0.9624, 0.5205]]}}, "values": {"formation_energy_eV_per_atom": -0.021, "energy_above_hull_meV_per_atom": 91, "cohesive_energy_eV_per_atom": 2.16, "band_gap_eV": 1.02, "gap_is_direct": false, "least_direct_gap_eV": 1.09, "density_g_per_cm3": 6.09, "volume_Å3_per_atom": 38.48, "magnetic_order": "none", "formation_energy_with_spin_orbit_eV_per_atom": -0.001, "band_gap_with_spin_orbit_eV": 0.84, "least_direct_gap_with_spin_orbit_eV": 0.89, "dimensions_of_bonding": 2, "is_polar": true, "nearest_neighbours_Å": {"Au–I": 2.57, "Te–I": 2.8, "Te–Te": 2.92}, "neighbours": {"Au1": "3 I (1 at 2.57, 1 at 2.58 and 1 at 3.28 Å, the nearest two 177° apart) [AuI₃, flat, with angles of 89, 91 and 177°; 2 more I at 3.89 to 3.93 Å]", "Au2": "6 I (2 at 2.60 to 2.63 and 4 at 3.14 to 3.53 Å, the nearest two 174° apart)", "Te1": "2 Te at 2.92 and 3.34 Å and 3 I (1 at 2.94, 1 at 2.96 and 1 at 3.24 Å)", "Te2": "3 I (1 at 2.80, 1 at 2.90 and 1 at 3.20 Å) and 2 Te at 2.92 and 3.34 Å", "I1": "1 Te at 2.90 Å and 2 Au at 3.14 and 3.53 Å", "I2": "2 Au at 2.58 and 2.60 Å (100° apart)", "I3": "1 Te at 2.80 Å and 3 Au (1 at 3.21, 1 at 3.28 and 1 at 3.51 Å)", "I4": "2 Te at 2.96 and 3.20 Å (56° apart)", "I5 and I6": "1 Au at 2.57 to 2.63 Å and 1 Te at 2.94 to 3.24 Å (Au–I–Te 104 to 112°)"}, "shortest_distances_of_other_pairs_Å": {"Au–Au": 3.96}, "lowest_mixture_of_other_formulas": [{"formula": "TeI4", "space_group": "Pnma", "share_of_atoms": 0.667, "formation_energy_eV_per_atom": -0.13, "structure_is_from": "the Materials Project"}, {"formula": "AuTeI", "space_group": "P2_1/c", "share_of_atoms": 0.2, "formation_energy_eV_per_atom": -0.126, "structure_is_from": "the Materials Project"}, {"formula": "Au", "share_of_atoms": 0.133}], "energy_above_that_mixture_meV_per_atom": 91}, "notes_on_the_results": {"notes": ["DFT reaches this structure both by itself and after a learned potential has taken the relaxation's first steps. No distortion of lower symmetry was looked for, except any that an order of spins or orbitals brings, so the crystal may be unstable against one.", "The crystal's relaxation moved far from the starting structure.", "Through its 3 I, Au1 shares an edge with 1 Au, and corners with 1 Au (Au–I–Au 97°) and 2 Te. Through its 6 I, Au2 shares edges with 3 Au, and corners with 1 Au (Au–I–Au 97°) and 5 Te. Through its 3 I, Te1 shares corners with 2 Au and 1 Te (Te–I–Te 56°). Through its 3 I, Te2 shares corners with 5 Au and 1 Te (Te–I–Te 56°).", "The strongest bonds, judged by their lengths, form layers, and the shortest contact between those is Te–I at 3.24 Å.", "No moments survive from a start with parallel spins.", "The band gap is indirect, from a point near k = (−0.17, 0.4, 0.04) to a point near k = (0.02, 0.5, −0.13). At their nearest, the two edges' k-points lie 0.29 Å⁻¹ apart. The least direct gap lies at the zone-boundary point k = (0, 0.5, −0.5). Here k is in the reciprocal axes of the conventional cell.", "In our tests on compounds of Rh, Ir, Pd, Pt or Au with oxygen or a halogen, so narrow a gap in r²SCAN+rVV10 was typically 45 to 65% narrower than HSE06's, which may itself be too wide."]}, "run_times": {"relaxation_and_ground_state": ["The learned potential PET-MAD, first guess at the structure, which DFT may not use (10 atoms): 11 s on 4 vCPUs (AMD EPYC).", "Our DFT code, r²SCAN+rVV10 single point, 3 runs (10 atoms): from 19 s (16 k-points) to 34 s (20 k-points, spin-polarised) on 4 vCPUs (Intel Xeon), summing to 85 s.", "Our DFT code, r²SCAN+rVV10 relaxation, 5 runs (10 atoms): from 24 s (112 k-points, 2 steps) to 49 s (30 k-points, 10 steps) on 16 vCPUs (Intel Xeon), summing to 2.8 min.", "Our DFT code, r²SCAN+rVV10 single point with band energies, 3 runs (10 atoms, 30 k-points): from 17 s (bands at 30 k-points) to 38 s (bands at 125 k-points) on 16 vCPUs (Intel Xeon), summing to 78 s.", "Our DFT code, r²SCAN+rVV10+SOC single point with band energies, 2 runs (10 atoms, 16 k-points): 15 s (with a search for the band edges over many further k-points) and 45 s (bands at 14 k-points) on 16 vCPUs.", "Together these used 88 vCPU-minutes."]}}